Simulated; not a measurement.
{"formula": "InTaO4", "space_group": "P2/c", "property": "relaxed structure and ground state", "method": {"name": "BEEF-vdW", "program": "VASP 6.6.1", "in_general": "The crystal is relaxed with density functional theory in VASP, a plane-wave PAW code, using BEEF-vdW, a nonlocal van der Waals functional that was trained on molecules, solids and surfaces, with spin. DFT starts from a learned potential's guess (PET-MAD or PET-OMat) where that lies near the starting structure, and from the starting structure too where the guess goes far. A few collinear magnetic orders are tried wherever a moment survives, and the relaxation keeps the starting symmetry unless such an order lowers it. All this is at 0 K, for perfectly ordered crystals, without zero-point energy, spin–orbit coupling or a Hubbard U. VASP gives the energies, forces and stresses, and our own optimiser moves the atoms and the cell, with the stress corrected for the finite cutoff."}, "structure": {"cell": {"a": 4.892, "b": 5.893, "c": 5.231, "beta": 91.35}, "sites": [["In", "2e", 0, 0.1771, 0.25], ["Ta", "2f", 0.5, 0.672, 0.25], ["O", "4g", 0.2415, 0.1225, 0.6004], ["O", "4g", 0.287, 0.3965, 0.0628]], "relaxed_in": "BEEF-vdW", "starting_structure": "a measured one from the Crystallography Open Database", "before_relaxation": {"space_group": "P2/c", "cell": {"a": 4.83, "b": 5.775, "c": 5.157, "beta": 91.43}, "sites": [["In", "2e", 0, 0.1784, 0.25], ["Ta", "2f", 0.5, 0.674, 0.25], ["O", "4g", 0.2398, 0.1191, 0.5986], ["O", "4g", 0.2848, 0.397, 0.0632]]}}, "values": {"volume_Å3_per_atom": 12.57, "density_g_per_cm3": 7.92, "formation_energy_eV_per_atom": -2.356, "band_gap_eV": 3.57, "least_direct_gap_eV": 3.76, "magnetic_order": "none"}, "measured": ["Measured at an unlisted temperature: a = 4.830 Å, b = 5.775 Å, c = 5.157 Å and β = 91.43° (Malingowski et al., Inorganic Chemistry, 2012; COD 4329321). The relaxed volume is 4.8% larger. In the measured cell, the relaxed fractional coordinates put every atom within 0.03 Å of its measured place."], "notes_on_the_results": {"notes": ["Relaxed InTaO₄: space group P2/c, 12 atoms in the primitive cell, 12.57 Å³ per atom, 7.92 g/cm³", "Neighbours: In has 6 O (2 at 2.16, 2 at 2.18 and 2 at 2.27 Å) [InO₆ octahedron, angles 78 to 106°]. Ta has 6 O (2 at 1.91, 2 at 2.00 and 2 at 2.15 Å) [TaO₆ octahedron, uneven bonds, angles 74 to 101°]. O1 has 1 Ta at 1.91 Å and 2 In at 2.18 and 2.27 Å. O2 has 2 Ta at 2.00 and 2.15 Å and 1 In at 2.16 Å. The shortest Ta–Ta distance is 3.31 Å, In–In 3.35 Å and In–Ta 3.65 Å.", "Formation energy: −2.356 eV per atom, from tetragonal In (space group I4/mmm), bcc Ta (space group Im-3m) and O₂ molecules.", "Magnetism: no moments survive from a start with parallel spins.", "Band gap (BEEF-vdW): 3.57 eV, indirect, from a point near k = (0.34, 0, −0.27) to a point near k = (0.13, 0, 0.45). The least direct gap is 3.76 eV, at a point near k = (0.22, 0.03, −0.43). Here k is in the reciprocal axes of the conventional cell."]}, "run_times": {"this_calculation": ["VASP, BEEF-vdW single point, 2 runs (12 atoms): 66 s (36 k-points, spin-polarised, light settings) and 3.1 min (150 k-points) on 16 vCPUs.", "The learned potential PET-OMat, finite-difference Hessian to precondition DFT's relaxation (12 atoms): 12 s on 4 vCPUs (AMD EPYC).", "VASP, BEEF-vdW relaxation (12 atoms, 36 k-points, 3 steps): 3.1 min on 16 vCPUs (AMD EPYC).", "VASP, BEEF-vdW single point with band energies (12 atoms, 60 k-points, bands at 216 k-points): 6.6 min on 16 vCPUs (AMD EPYC).", "Together these used 3.7 vCPU-hours."]}}